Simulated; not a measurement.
{"formula": "C18H20N8NiO2", "space_group": "P-1", "property": "effective masses", "method": {"name": "r²SCAN+rVV10 without spin–orbit coupling or phonons, as the bare bands' conductivity masses, averaged over each edge's carriers at 300 K", "program": "The DFT code and BoltzTraP2 26.3.1"}, "notes": ["A carrier's mass is the harmonic mean over directions.", "The distance to the next band is the least at one k-point, among the states within 0.1 eV of the edge.", "A density-of-states mass gives the effective density of states at 300 K, and can lie under the conductivity mass where a band isn't parabolic.", "Values are capped at 50 mₑ. A heavier mass is only rough, and the interpolation's noise can make it far too light.", "Coordinates of k are in the reciprocal axes of the conventional cell.", "The remaining notes are on the crystal's structure and ground state.", "In a crystal of molecules, the gap in r²SCAN+rVV10 was typically 35 to 45% narrower than by G₀W₀ in our tests."], "caution": "Some of these results are doubtful; see the notes after them.", "values": {"electron_mass_mₑ": 4.9, "electron_masses_by_direction_mₑ": {"at 6° from a": 2.1, "at 17° from c": 7.1, "at 2° from the normal to the ac plane": "over 50"}, "electron_density_of_states_mass_mₑ": 4.8, "effective_density_of_conduction_states_at_300_K_per_cm3": 2.6e+20, "conduction_bottom_at": "Γ", "distance_to_the_next_conduction_band_eV": 1.08, "hole_mass_mₑ": 12, "hole_masses_by_direction_mₑ": {"along a": 4.1, "at 2° from b": "over 50", "at 2° from the normal to the ab plane": "over 50"}, "hole_density_of_states_mass_mₑ": 11, "effective_density_of_valence_states_at_300_K_per_cm3": 8.6e+20, "valence_top_at": "zone-boundary point k = (0.5, 0, −0.5)", "distance_to_the_next_valence_band_eV": 0.59}, "structure": {"cell": {"a": 4.464, "b": 10.247, "c": 10.603, "alpha": 110.41, "beta": 100.82, "gamma": 89.9}, "sites": [["Ni", "1a", 0, 0, 0], ["C", "2i", 0.0978, 0.1691, 0.1394], ["C", "2i", 0.1612, 0.6435, 0.4628], ["C", "2i", 0.1493, 0.8574, 0.4055], ["C", "2i", 0.2349, 0.0505, 0.897], ["C", "2i", 0.2617, 0.7983, 0.5171], ["C", "2i", 0.2992, 0.6435, 0.2503], ["C", "2i", 0.3213, 0.6134, 0.0106], ["C", "2i", 0.4031, 0.5686, 0.122], ["C", "2i", 0.4186, 0.5454, 0.8893], ["O", "2i", 0.4148, 0.1815, 0.452], ["N", "2i", 0.16, 0.2751, 0.2309], ["N", "2i", 0.2454, 0.5748, 0.3298], ["N", "2i", 0.2626, 0.7778, 0.2827], ["N", "2i", 0.3884, 0.0787, 0.8316], ["H", "2i", 0.0861, 0.3693, 0.5462], ["H", "2i", 0.1002, 0.1481, 0.6179], ["H", "2i", 0.1654, 0.8521, 0.6075], ["H", "2i", 0.1769, 0.6995, 0.0177], ["H", "2i", 0.2351, 0.9656, 0.4358], ["H", "2i", 0.2335, 0.4675, 0.2914], ["H", "2i", 0.2741, 0.5944, 0.5339], ["H", "2i", 0.3617, 0.8315, 0.2329], ["H", "2i", 0.3389, 0.2037, 0.37], ["H", "2i", 0.3515, 0.5811, 0.8039]], "relaxed_in": "r²SCAN+rVV10", "starting_structure": "a measured one from the Crystallography Open Database"}, "ground_state": {"method": "r²SCAN+rVV10", "program": "dft", "energy_above_hull_meV_per_atom": 203, "magnetic_order": "none"}, "notes_on_the_results": {"notes": ["Electrons, whose edge lies at Γ: 2.15 mₑ at 6° from a, 7.10 at 17° from c and 130 at 2° from the normal to the ac plane, with a harmonic mean of 4.88. Their density-of-states mass, with all bands and valleys, is 4.78 mₑ. At the edge's own wavevector, the next band lies 1.17 eV higher. Among the states within 0.1 eV of the edge, that vertical distance falls to about 1.08 eV.", "Holes, whose edge lies at the zone-boundary point k = (0.5, 0, −0.5): 4.13 mₑ along a, 5400 at 2° from b and 32000 at 2° from the normal to the ab plane, with a harmonic mean of 12.4. Their density-of-states mass, with all bands and valleys, is 10.6 mₑ. At the edge's own wavevector, the next band lies 0.73 eV lower. Among the states within 0.1 eV of the edge, that vertical distance falls to about 0.59 eV.", "The gap of these bands, 2.03 eV, is well under HSE06's with spin–orbit coupling, 3.59, so their edges may be other states than the real ones, or have other shapes.", "The remaining notes are on the crystal's structure and ground state.", "Its volume ends 5% smaller than in the measured structure from which it began. The calculation leaves out thermal and zero-point expansion."], "on_the_method": {"known_error": "We have no test on crystals of molecules or on bands as narrow as its electrons' and holes', whose masses depend strongly on the functional, and whose real carriers often hop as small polarons."}}, "run_times": {"this_property": ["r²SCAN+rVV10 single point with band energies, 5 runs (49 atoms, 24 k-points): from 6 s (bands at 1 k-point) to 34 s (bands at 320 k-points) on 16 vCPUs, summing to 1.8 min.", "BoltzTraP2, band interpolation and Boltzmann transport (49 atoms, 2 bands, 323 irreducible k-points): 3 s on 4 vCPUs (AMD EPYC).", "Together these used 29 vCPU-minutes."]}}